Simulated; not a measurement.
{"material": "amorphous Si₂Y₂O₇ on monolayer WSe₂", "family": "amorphous insulators on monolayer channels", "design": {"channel": "WSe2", "host": "Y", "guest": "Si", "share": 0.5, "nitrogen": 0}, "what": "band alignment of amorphous Si₂Y₂O₇ and monolayer WSe₂, as the mean of 16 stacks", "method": "A stack is periodic, with one perfect trigonal prismatic sheet of 12 formula units between the two faces of a film of the insulator. The film was melted and quenched alone by the learned potential PET-MAD, with every mass set to 25 u, and four hydrogens on each face, which extra anions balance (two H₂O in an oxide). Restraints kept it within 21 Å, the anions apart, and each hydrogen on an anion near its face. That potential, with D3's dispersion, laid the sheet on the film and set the stack's height. Then r²SCAN+rVV10 relaxed its atoms for up to about eight steps at Γ, and r²SCAN at one other k-point lined up the sheet and the film's middle by the potentials at their atoms. The insulator's edges are medians over 6 cells of the glass alone, which PET-MAD quenched and r²SCAN relaxed. They are from PBE0 with 1/ε∞ of exact exchange, in one snapshot of PET-MAD's zero-point and 300 K vibrations. The sheet is cut from the 2H crystal, as r²SCAN+rVV10 relaxes that. Its edges are the free sheet's in HSE06, each moved as spin–orbit coupling moves r²SCAN's. The code is our DFT code, but for the crystal, the spin–orbit shifts and the glass's ε∞, which are VASP's. The optical permittivity is from r²SCAN in VASP.", "check_against_measurements": {"summary": "This method failed its check, against 20 barriers for holes by photoemission on MoS₂ and WS₂ of one or more layers. A change of insulator was 1.31 eV off (root mean square), where 0.5 was allowed and predicting no change gives 1.28. The values were 1.0 eV off, and the worst, one each of TiO₂ and ZnO, 2.5 eV. Three changes of channel on silica were 0.95 eV off, against 0.57. Six conduction edges by internal photoemission were from 0.4 eV too low to 1.4 eV too high. These figures are from before hydrogen was tethered to the anions in the melt. The channel's gap, which the barrier for electrons subtracts, is unchecked, as are the density, the permittivity and the bonds.", "properties": {}}, "caveats": ["The barriers rest on the dipoles of the film's faces, which the potential and the assumed amount of hydrogen set, and the standard errors leave that out. The potential feels no long-range field, and nothing keeps a film unpolarised. So a stack's barriers are for the film's middle, between faces whose own can differ by 2 eV. An insulator that is grown on a sheet may meet it quite differently, and its screening of the sheet's gap isn't included.", "A stack has a gap if r²SCAN gives it over 0.3 eV at its one k-point. The others are averaged in, and the mean is unsound if they are the majority.", "By our own rule, a cell is partly crystallised if its cations' strongest Bragg peak is over half a perfect crystal's. Glassy ones have 0.15 to 0.4 of it, and some lie between.", "The hybrid's gaps of these glasses can miss those of real films by about 2 eV either way. Silica's is 9.9 eV against a measured 8.9 (Afanas'ev and Stesmans, 2000).", "The quick quench leaves defects in some films, such as molecules of water, or silicon with under four anions."], "against_photoemission": "This very pair wasn't compared. In the check's SiO₂ on multilayer WSe₂, the insulator's conduction edge over the channel's valence edge is 0.41 eV below one group's measured value. This design may miss by another amount.", "percent_of_stacks_with_a_gap": 100.0, "channel_gap_ev": 1.763, "values": {"electron_barrier_ev": 1.952, "hole_barrier_ev": 3.581, "insulator_gap_ev": 7.296, "density_g_cm3": 3.715, "optical_permittivity": 2.924}, "standard_errors_of_sampling": {"electron_barrier_ev": 0.116, "hole_barrier_ev": 0.13, "insulator_gap_ev": 0.095, "density_g_cm3": 0.032, "optical_permittivity": 0.026}, "standard_deviation_between_stacks_ev": 0.421, "with_the_glass_edges_from": {"r2scan": {"electron_barrier_ev": 1.138, "hole_barrier_ev": 1.927}, "hse06": {"electron_barrier_ev": 1.428, "hole_barrier_ev": 2.698}, "dielectric_dependent_pbe0_at_rest": {"electron_barrier_ev": 2.045, "hole_barrier_ev": 3.718}}, "partly_crystallised_but_counted_with_the_rest": {"stacks": "0 of 16", "cells_of_the_glass": "0 of 6"}, "estimate_for_four_sheets": {"how": "No such stack was calculated. Four free sheets' edges are placed by the potentials at their outermost sheet's atoms, in the monolayer's line-up. They are from a 6×6 k-mesh, which can widen the gap by about 0.1 eV.", "electron_barrier_ev": 2.068, "hole_barrier_ev": 3.638, "channel_gap_ev": 1.59}, "definitions": "The barrier for holes is the channel's valence edge less the insulator's, and that for electrons is the insulator's conduction edge less the channel's. By our own rule, the glass's valence edge passes over one filled level for every 20 anions, which in oxides usually puts it 0.2 to 0.7 eV under the highest, and with nitrogen can put it further. Its conduction edge passes over up to as many empty levels that are spread over fewer than ten atoms.", "run_times": ["r²SCAN and HSE06 on the channel in our DFT code, 2 runs (3 to 12 atoms): 24 to 45 s each on 16 vCPUs (AMD EPYC, Intel Xeon).", "melt, quench and vibrations of the glass with PET-MAD, 6 runs (110 atoms): 1,613 to 2,934 s each on 4 vCPUs (AMD EPYC).", "r²SCAN relaxation of the glass in our DFT code, 6 runs (110 atoms): 93 to 789 s each on 16 vCPUs (AMD EPYC, Intel Xeon).", "levels of the glass in our DFT code, once with HSE06 and twice with dielectric-dependent PBE0, 6 runs (110 atoms): 239 to 396 s each on 16 vCPUs (AMD EPYC, Intel Xeon).", "melt and quench of the film with PET-MAD, 16 runs (144 atoms): 1,553 to 2,821 s each on 4 vCPUs (AMD EPYC).", "relaxation of the sheet on the film with PET-MAD and D3, 16 runs (180 atoms): 412 to 850 s each on 4 vCPUs (AMD EPYC).", "r²SCAN+rVV10 relaxation of the stack in our DFT code, 16 runs (180 atoms): 55 to 160 s each on 16 vCPUs (AMD EPYC, Intel Xeon)."]}